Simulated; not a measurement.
{"formula": "Ce6Si4S17", "space_group": "P-1", "property": "a calculation that gave no result", "of": "the band gap in LAK, TASK, mTASK or HLE17, semilocal stand-ins for a hybrid", "method": {"name": "a meta-GGA made for gaps, starting from the crystal as relaxed in r²SCAN", "program": "VASP 6.6.1", "settings": {"functional": "HLE17"}, "in_general": "Each meta-GGA is self-consistent on the ground state's structure and magnetic order, without spin–orbit coupling. Against measured gaps, our mean signed errors for s–p semiconductors and for insulators over 4.5 eV were: TASK +0.1 and −0.5 eV, mTASK +0.4 and +0.5, LAK −0.2 and −2.4, HLE17 −0.3 and −1.7, and r²SCAN −0.6 and −2.5. All were low for oxides with empty d shells, and TASK averaged −0.7 in oxides and fluorides. VASP gives the levels, and our own scripts find the band edges. Any check in GPAW calls Libxc through a wrapper of our own for LAK and HLE17, and makes some of its PAW files afresh."}, "notes": ["Its times may leave out other runs that it had begun."], "structure": {"cell": {"a": 9.004, "b": 10.058, "c": 14.372, "alpha": 82.14, "beta": 86.82, "gamma": 89.3}, "sites": [["Ce", "2i", 0.0209, 0.2692, 0.4591], ["Ce", "2i", 0.0826, 0.5804, 0.1668], ["Ce", "2i", 0.1057, 0.8827, 0.8176], ["Ce", "2i", 0.3311, 0.9124, 0.342], ["Ce", "2i", 0.3686, 0.5671, 0.6759], ["Ce", "2i", 0.4472, 0.2376, 0.0009], ["Si", "2i", 0.231, 0.9384, 0.0985], ["Si", "2i", 0.2488, -0.0021, 0.5842], ["Si", "2i", 0.2513, 0.5589, 0.9241], ["Si", "2i", 0.2741, 0.5586, 0.3938], ["S", "2i", 0.0101, 0.8737, 0.1141], ["S", "2i", 0.0152, 0.9934, 0.6232], ["S", "2i", 0.0424, 0.6474, 0.9524], ["S", "2i", 0.0696, 0.6445, 0.7219], ["S", "2i", 0.1063, 0.7003, 0.3456], ["S", "2i", 0.1861, 0.4819, 0.5314], ["S", "2i", 0.2482, 0.1133, 0.1667], ["S", "2i", 0.2568, 0.3858, 0.8521], ["S", "2i", 0.2945, 0.8072, 0.5408], ["S", "2i", 0.2983, 0.4112, 0.3039], ["S", "2i", 0.3084, 0.1316, 0.4632], ["S", "2i", 0.3212, 0.9814, 0.9572], ["S", "2i", 0.3395, 0.4999, 0.0569], ["S", "2i", 0.3557, 0.0256, 0.7061], ["S", "2i", 0.3666, 0.7839, 0.1657], ["S", "2i", 0.3833, 0.7097, 0.8402], ["S", "2i", 0.4809, 0.6539, 0.3943]], "relaxed_in": "r²SCAN", "starting_structure": "a measured one from the Crystallography Open Database"}, "notes_on_the_results": {"notes": ["It was stopped before it finished."]}, "run_times": {"this_calculation": ["VASP, HLE17 ground state and band-edge search, including its r²SCAN start, unfinished (54 atoms, 18 k-points, spin-polarised): 8.0 h on 60 vCPUs (AMD EPYC)."]}}